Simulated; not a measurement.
{"formula": "La3PtAu3", "space_group": "C2/m", "property": "Bader charges", "method": {"name": "r²SCAN, with Bader's analysis of the density", "program": "our DFT code", "known_error": "In our tests on over 100 crystals, our DFT code's and VASP's mean charges of an element differed by 0.01 e in the median, and by about 0.3 e at most, in perchlorates, where our DFT code's match a calculation with all the electrons."}, "notes": ["Sites are numbered by element in the order of the structure's list, and are given only where an element's atoms differ by 0.05 e or more.", "A Bader charge is not an oxidation state: in a salt it's usually smaller, and in an alloy it also counts how the atoms share the space.", "Our own script averages the atoms' charges, and gives any maximum of the density on a bond between two like atoms of a non-metal or metalloid to those atoms.", "Electrons between the atoms, as in an electride, count as an atom's unless the density has a maximum there.", "The values leave out spin–orbit coupling."], "structure": {"cell": {"a": 11.312, "b": 4.112, "c": 16.404, "beta": 106.65}, "sites": [["La", "4i", 0.0611, 0, 0.3966], ["La", "4i", 0.1008, 0, 0.9225], ["La", "4i", 0.2393, 0, 0.2327], ["Pt", "4i", 0.2677, 0, 0.6384], ["Au", "4i", 0.3771, 0, 0.4498], ["Au", "4i", 0.3797, 0, 0.9254], ["Au", "4i", 0.4889, 0, 0.7731]], "relaxed_in": "r²SCAN", "starting_structure": "a calculated one from the Alexandria database"}, "values": {"mean_charges_e": {"La": 1.57, "Pt": -1.12, "Au": -1.19}, "charges_of_unlike_sites_e": {"La1": 1.64, "La2": 1.52, "La3": 1.54, "Au1": -0.82, "Au2": -1.44, "Au3": -1.32}, "mean_basin_volumes_Å3": {"La": 22.8, "Pt": 25.5, "Au": 29.7}}, "ground_state": {"method": "r²SCAN", "program": "our DFT code", "energy_above_hull_meV_per_atom": 27, "magnetic_order": "none"}, "run_times": {"this_property": ["Our DFT code, r²SCAN single point with Bader charges (14 atoms, 288 k-points): 30 s on 16 vCPUs (AMD EPYC)."]}}